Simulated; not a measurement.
{"material": "ZrNi on AlSb(001)", "family": "metallic compounds on III–V and II–VI semiconductors", "design": {"semiconductor": "AlSb", "face": "(001)", "contact": "ZrNi"}, "name": "ZrNi on AlSb(001)", "semiconductor": "AlSb", "semiconductor_face": "(001)", "contact": "ZrNi", "contact_structure": "relaxed from COD 2310219", "contact_space_group": "Cmcm", "spin": "none, so any magnetic order is left out", "terminating_element": null, "segregated_element": null, "method": "Periodic cells of alternating semiconductor and contact, each with two interfaces and its own orientation of the contact, which takes the strain. The learned potential PET-MAD chose each cell's endings and arrangement. Our DFT code then relaxed all but the semiconductor's middle in r²SCAN (PAW, 480 eV). A barrier joins r²SCAN's Fermi level to the bulk's HSE06 band edges through the electrostatic potential in that middle, with spin–orbit coupling in the valence edge. It and the interface energy are means of the cell's two interfaces. The interface energy is against the bulk semiconductor and the strained contact, whose strain energy is the learned potential's, at the chemical potentials given, which are in the middle of any range that is left free, and against the pure element for any added atoms. That with no reservoir has each cell at the potentials that favour it least, of those that the two crystals allow. A relaxation has settled once its forces are under 0.12 eV/Å and the next step promises under 0.03 eV, or once they are under 0.35 eV/Å and two steps have gained under 0.03 eV.", "check_against_measurements": {"summary": "This method failed its comparison with measurements on such contacts. Against 47 published barriers of cleanly laid contacts on III–V crystals, nearly all pure metals and two on an antimony-covered face, it was 0.30 eV off (root mean square), and 0.19 eV too low on average. The difference between two contacts on one crystal was 0.22 eV off, which is worse than the 0.17 eV of predicting none, though the difference between two semiconductors under one metal did beat that. These compounds, the ordered alloys and interface energies are unchecked. So these values are this method's, and aren't known to be a real contact's.", "properties": {}}, "notes": ["every interface is clean and at 0 K; the search lets the outer 3 to 4 Å of each crystal mix, which for a reactive metal can take up most or all of the contact, as that may be only 11 Å thick", "the search is short and can miss the lowest arrangement, and the barriers have no image lowering or band bending", "the k-mesh is shifted to leave out the zone's centre, so states at a band's very edge aren't sampled; a negative barrier means that the Fermi level lies in the band, and its size is rough", "VASP supplied the band edges' small steps from the k-mesh to the true extrema, and the spin–orbit shift"], "caution": "Some of these results are doubtful; see the notes after them.", "electron_barrier_eV": 0.94, "hole_barrier_eV": 0.63, "hse06_band_gap_eV": 1.57, "interface_energy_J_per_m2": 0.43, "interface_energy_with_no_reservoir_J_per_m2": 0.6, "values_are": "means over the cells", "cells_without_a_result": 0, "barrier_standard_error_eV": 0.14, "barrier_standard_error_is": "from the difference between a cell's two interfaces", "chemical_potentials_against_the_elements_eV": {"Al": -0.27, "Sb": -0.27, "Zr": -0.46, "Ni": -0.46}, "cells": [{"contact_face": "(010)", "contact_strains_percent": [2.1, -5.5], "area_angstrom2": 76.4, "formula": "Al36Ni36Sb32Zr33", "electron_barrier_eV": 0.81, "hole_barrier_eV": 0.76, "interface_energy_J_per_m2": 0.34, "rough_electron_barriers_at_the_semiconductors_upper_and_lower_faces_from_the_field_in_its_middle_eV": [1.04, 0.59], "depth_of_the_deepest_atom_whose_bonding_differs_from_the_bulks_angstrom": 4.6, "k_mesh": [4, 2, 1], "largest_force_eV_per_angstrom": 0.114, "relaxation_settled": true, "thickest_mixed_layer_angstrom": 2.8, "contact_atoms": 69, "contact_atoms_over_3.6_angstrom_from_the_semiconductors": 27, "structure_from_the_learned_potential": {"lattice_angstrom": [[4.37, 4.37, 0.0], [-8.74, 8.74, 0.0], [2.531, 1.484, 38.796]], "species": ["Zr", "Zr", "Zr", "Zr", "Zr", "Zr", "Ni", "Ni", "Ni", "Ni", "Ni", "Ni", "Ni", "Ni", "Ni", "Al", "Ni", "Ni", "Al", "Al", "Zr", "Zr", "Zr", "Zr", "Al", "Sb", "Sb", "Zr", "Sb", "Sb", "Al", "Al", "Al", "Al", "Sb", "Sb", "Sb", "Sb", "Al", "Al", "Al", "Al", "Sb", "Sb", "Sb", "Sb", "Al", "Al", "Al", "Al", "Sb", "Sb", "Sb", "Sb", "Al", "Al", "Al", "Al", "Sb", "Sb", "Sb", "Sb", "Al", "Al", "Al", "Al", "Sb", "Sb", "Sb", "Sb", "Al", "Al", "Al", "Al", "Sb", "Sb", "Sb", "Sb", "Al", "Al", "Al", "Al", "Sb", "Zr", "Sb", "Sb", "Sb", "Ni", "Al", "Zr", "Zr", "Zr", "Ni", "Ni", "Ni", "Al", "Ni", "Ni", "Al", "Al", "Ni", "Ni", "Ni", "Ni", "Ni", "Ni", "Ni", "Zr", "Zr", "Zr", "Zr", "Zr", "Zr", "Zr", "Zr", "Zr", "Zr", "Zr", "Zr", "Ni", "Ni", "Ni", "Ni", "Ni", "Ni", "Ni", "Ni", "Ni", "Ni", "Ni", "Ni", "Zr", "Zr", "Zr", "Zr", "Zr", "Zr"], "cartesian_positions_angstrom": [[-0.856, 1.0, -15.354], [-3.752, 3.944, -15.144], [1.288, 3.3, -15.161], [-1.578, 6.088, -15.139], [-6.732, 6.934, -15.13], [-4.487, 9.041, -15.11], [-1.875, 8.79, -14.593], [-4.944, 11.566, -14.583], [-4.218, 6.446, -14.544], [1.039, 5.816, -14.511], [-6.988, 9.547, -14.479], [-1.281, 3.526, -14.405], [-0.61, 7.178, -13.068], [-3.418, 10.114, -12.979], [2.706, 4.518, -12.937], [0.055, 1.928, -12.934], [-5.578, 8.024, -12.873], [-2.567, 5.273, -12.76], [-3.107, 7.678, -12.773], [-8.027, 8.155, -12.723], [-5.195, 5.41, -12.361], [-0.033, 4.575, -12.306], [-5.965, 10.654, -12.269], [-2.591, 2.596, -12.207], [-1.283, 6.784, -10.901], [2.262, 4.298, -10.334], [-6.452, 8.565, -10.247], [0.045, 2.11, -10.139], [-2.418, 9.026, -9.985], [-2.258, 4.416, -10.001], [-4.257, 12.921, -8.587], [0.074, 4.491, -8.567], [-0.154, 8.796, -8.51], [-4.518, 8.712, -8.429], [0.015, 2.142, -7.02], [0.014, 6.598, -6.976], [-4.367, 6.547, -6.922], [-4.394, 10.892, -6.929], [-2.185, 10.925, -5.408], [2.185, 2.185, -5.408], [-2.185, 2.185, -5.408], [-2.185, 6.555, -5.408], [-6.555, 8.74, -3.863], [2.185, 4.37, -3.863], [-2.185, 4.37, -3.863], [-2.185, 8.74, -3.863], [0.0, 8.74, -2.318], [-4.37, 8.74, -2.318], [0.0, 0.0, -2.318], [0.0, 4.37, -2.318], [-4.37, 6.555, -0.772], [-4.37, 10.925, -0.772], [0.0, 2.185, -0.772], [0.0, 6.555, -0.772], [-2.185, 2.185, 0.772], [-2.185, 6.555, 0.772], [-2.185, 10.925, 0.772], [2.185, 2.185, 0.772], [-2.185, 4.37, 2.318], [-2.185, 8.74, 2.318], [-6.555, 8.74, 2.318], [2.185, 4.37, 2.318], [0.0, 0.0, 3.863], [0.0, 4.37, 3.863], [-4.37, 4.37, 3.863], [-4.37, 8.74, 3.863], [0.0, 2.185, 5.408], [0.0, 6.555, 5.408], [-4.37, 6.555, 5.408], [-4.37, 10.925, 5.408], [-2.198, 10.925, 7.022], [2.188, 2.175, 6.962], [-2.151, 2.14, 6.891], [-2.218, 6.517, 6.937], [-2.218, 4.282, 8.418], [2.192, 4.38, 8.471], [-2.207, 8.687, 8.487], [-6.596, 8.801, 8.634], [-0.065, 5.198, 9.752], [-0.002, 7.888, 9.898], [-4.265, 8.385, 10.194], [-0.21, 0.227, 10.29], [-3.373, 5.956, 11.336], [-6.414, 9.743, 11.572], [-3.658, 10.909, 11.579], [0.521, 3.435, 11.866], [1.993, 6.414, 11.877], [-5.588, 7.152, 11.933], [-1.133, 8.847, 12.142], [3.901, 4.598, 13.355], [-1.313, 5.546, 13.456], [-4.007, 8.291, 13.554], [-4.028, 5.674, 13.929], [-6.597, 8.727, 14.016], [1.257, 5.03, 14.014], [0.877, 7.638, 14.021], [-0.923, 2.905, 14.022], [-4.633, 10.78, 14.038], [-2.061, 10.611, 14.067], [1.658, 2.438, 14.08], [-1.526, 8.073, 14.271], [-2.243, 4.448, 15.671], [2.855, 3.728, 15.687], [0.382, 1.253, 15.708], [-0.265, 6.378, 15.762], [-5.174, 7.342, 15.787], [-3.174, 9.373, 15.829], [2.294, 6.207, 16.282], [0.24, 3.881, 16.296], [-5.717, 9.845, 16.322], [-3.428, 11.921, 16.343], [-0.504, 9.082, 16.369], [-2.716, 6.876, 16.378], [-2.344, 4.338, 18.565], [0.537, 1.412, 18.555], [-5.267, 7.253, 18.577], [-0.169, 6.511, 18.577], [2.745, 3.626, 18.546], [-3.09, 9.427, 18.586], [-0.53, 9.066, 19.174], [2.37, 6.168, 19.154], [-3.45, 11.977, 19.162], [-2.716, 6.884, 19.187], [0.202, 3.965, 19.147], [-5.64, 9.811, 19.153], [0.921, 7.613, 20.817], [3.828, 4.702, 20.812], [-1.99, 10.514, 20.823], [-1.262, 5.428, 20.812], [1.653, 2.512, 20.761], [-4.174, 8.348, 20.822], [-1.63, 7.973, 21.439], [1.277, 5.072, 21.39], [-4.526, 10.892, 21.401], [-3.811, 5.794, 21.421], [-0.908, 2.892, 21.375], [-6.721, 8.685, 21.385]]}, "structure_relaxed_in_r2scan": {"lattice_angstrom": [[4.37, 4.37, 0.0], [-8.74, 8.74, 0.0], [2.572, 1.515, 38.825]], "species": ["Zr", "Zr", "Zr", "Zr", "Zr", "Zr", "Ni", "Ni", "Ni", "Ni", "Ni", "Ni", "Ni", "Ni", "Ni", "Al", "Ni", "Ni", "Al", "Al", "Zr", "Zr", "Zr", "Zr", "Al", "Sb", "Sb", "Zr", "Sb", "Sb", "Al", "Al", "Al", "Al", "Sb", "Sb", "Sb", "Sb", "Al", "Al", "Al", "Al", "Sb", "Sb", "Sb", "Sb", "Al", "Al", "Al", "Al", "Sb", "Sb", "Sb", "Sb", "Al", "Al", "Al", "Al", "Sb", "Sb", "Sb", "Sb", "Al", "Al", "Al", "Al", "Sb", "Sb", "Sb", "Sb", "Al", "Al", "Al", "Al", "Sb", "Sb", "Sb", "Sb", "Al", "Al", "Al", "Al", "Sb", "Zr", "Sb", "Sb", "Sb", "Ni", "Al", "Zr", "Zr", "Zr", "Ni", "Ni", "Ni", "Al", "Ni", "Ni", "Al", "Al", "Ni", "Ni", "Ni", "Ni", "Ni", "Ni", "Ni", "Zr", "Zr", "Zr", "Zr", "Zr", "Zr", "Zr", "Zr", "Zr", "Zr", "Zr", "Zr", "Ni", "Ni", "Ni", "Ni", "Ni", "Ni", "Ni", "Ni", "Ni", "Ni", "Ni", "Ni", "Zr", "Zr", "Zr", "Zr", "Zr", "Zr"], "cartesian_positions_angstrom": [[-0.874, 0.976, -15.356], [-3.778, 3.954, -15.147], [1.258, 3.305, -15.164], [-1.644, 6.126, -15.132], [-6.759, 6.945, -15.13], [-4.491, 9.019, -15.106], [-1.875, 8.821, -14.627], [-4.973, 11.529, -14.63], [-4.262, 6.439, -14.571], [1.016, 5.832, -14.575], [-6.963, 9.568, -14.497], [-1.311, 3.527, -14.444], [-0.652, 7.15, -13.106], [-3.428, 10.15, -13.008], [2.678, 4.542, -12.98], [0.035, 1.932, -12.952], [-5.595, 7.995, -12.86], [-2.564, 5.298, -12.812], [-3.124, 7.688, -12.785], [-8.054, 8.181, -12.753], [-5.181, 5.369, -12.356], [-0.052, 4.566, -12.337], [-6.012, 10.698, -12.27], [-2.622, 2.602, -12.216], [-1.275, 6.806, -10.921], [2.201, 4.359, -10.322], [-6.443, 8.589, -10.29], [0.031, 2.127, -10.188], [-2.315, 9.039, -9.921], [-2.188, 4.41, -9.988], [-4.257, 12.933, -8.598], [0.086, 4.443, -8.474], [-0.083, 8.792, -8.475], [-4.487, 8.7, -8.464], [0.017, 2.103, -6.98], [0.019, 6.595, -6.955], [-4.365, 6.561, -6.91], [-4.393, 10.885, -6.946], [-2.185, 10.925, -5.408], [2.185, 2.185, -5.408], [-2.185, 2.185, -5.408], [-2.185, 6.555, -5.408], [-6.555, 8.74, -3.863], [2.185, 4.37, -3.863], [-2.185, 4.37, -3.863], [-2.185, 8.74, -3.863], [0.0, 8.74, -2.318], [-4.37, 8.74, -2.318], [0.0, 0.0, -2.318], [0.0, 4.37, -2.318], [-4.37, 6.555, -0.772], [-4.37, 10.925, -0.772], [0.0, 2.185, -0.772], [0.0, 6.555, -0.772], [-2.185, 2.185, 0.772], [-2.185, 6.555, 0.772], [-2.185, 10.925, 0.772], [2.185, 2.185, 0.772], [-2.185, 4.37, 2.318], [-2.185, 8.74, 2.318], [-6.555, 8.74, 2.318], [2.185, 4.37, 2.318], [0.0, 0.0, 3.863], [0.0, 4.37, 3.863], [-4.37, 4.37, 3.863], [-4.37, 8.74, 3.863], [0.0, 2.185, 5.408], [0.0, 6.555, 5.408], [-4.37, 6.555, 5.408], [-4.37, 10.925, 5.408], [-2.201, 10.922, 7.02], [2.189, 2.16, 6.966], [-2.148, 2.141, 6.894], [-2.222, 6.513, 6.949], [-2.246, 4.268, 8.428], [2.22, 4.368, 8.459], [-2.24, 8.685, 8.5], [-6.603, 8.781, 8.628], [-0.055, 5.213, 9.664], [-0.039, 7.824, 9.891], [-4.293, 8.356, 10.2], [-0.199, 0.209, 10.316], [-3.357, 5.977, 11.366], [-6.396, 9.763, 11.576], [-3.649, 10.854, 11.535], [0.482, 3.543, 11.877], [2.108, 6.371, 11.893], [-5.61, 7.086, 11.934], [-1.158, 8.837, 12.094], [3.962, 4.554, 13.378], [-1.332, 5.604, 13.504], [-3.959, 8.271, 13.493], [-4.059, 5.664, 13.934], [-6.562, 8.793, 14.008], [1.266, 5.052, 14.069], [0.905, 7.645, 13.996], [-0.911, 2.887, 14.058], [-4.671, 10.742, 14.017], [-2.082, 10.632, 14.047], [1.649, 2.482, 14.084], [-1.481, 8.106, 14.275], [-2.251, 4.473, 15.7], [2.877, 3.736, 15.723], [0.404, 1.258, 15.724], [-0.253, 6.411, 15.792], [-5.169, 7.37, 15.768], [-3.194, 9.378, 15.823], [2.322, 6.208, 16.251], [0.242, 3.907, 16.284], [-5.705, 9.857, 16.315], [-3.416, 11.92, 16.323], [-0.516, 9.109, 16.331], [-2.723, 6.896, 16.36], [-2.345, 4.348, 18.546], [0.53, 1.421, 18.56], [-5.265, 7.262, 18.575], [-0.172, 6.517, 18.571], [2.752, 3.633, 18.557], [-3.093, 9.429, 18.587], [-0.53, 9.077, 19.164], [2.365, 6.175, 19.167], [-3.445, 11.977, 19.166], [-2.721, 6.891, 19.185], [0.204, 3.97, 19.147], [-5.648, 9.814, 19.156], [0.91, 7.62, 20.83], [3.829, 4.71, 20.834], [-1.991, 10.513, 20.834], [-1.259, 5.443, 20.817], [1.649, 2.515, 20.768], [-4.178, 8.357, 20.826], [-1.638, 7.98, 21.448], [1.288, 5.079, 21.415], [-4.524, 10.905, 21.42], [-3.807, 5.805, 21.425], [-0.91, 2.912, 21.393], [-6.721, 8.686, 21.403]]}}, {"contact_face": "(010)", "contact_strains_percent": [1.3, -4.8], "area_angstrom2": 114.6, "formula": "Al45Ni55Sb49Zr56", "electron_barrier_eV": 1.02, "hole_barrier_eV": 0.55, "interface_energy_J_per_m2": 0.35, "rough_electron_barriers_at_the_semiconductors_upper_and_lower_faces_from_the_field_in_its_middle_eV": [1.22, 0.81], "depth_of_the_deepest_atom_whose_bonding_differs_from_the_bulks_angstrom": 4.7, "k_mesh": [4, 2, 1], "largest_force_eV_per_angstrom": 0.116, "relaxation_settled": true, "thickest_mixed_layer_angstrom": 1.7, "contact_atoms": 111, "contact_atoms_over_3.6_angstrom_from_the_semiconductors": 73, "structure_from_the_learned_potential": {"lattice_angstrom": [[4.37, 8.74, 0.0], [-8.74, 8.74, 0.0], [1.706, -3.423, 39.108]], "species": ["Zr", "Zr", "Zr", "Zr", "Zr", "Zr", "Zr", "Zr", "Zr", "Ni", "Ni", "Ni", "Ni", "Ni", "Ni", "Ni", "Ni", "Ni", "Ni", "Ni", "Ni", "Ni", "Ni", "Ni", "Ni", "Ni", "Ni", "Zr", "Zr", "Zr", "Zr", "Zr", "Zr", "Zr", "Zr", "Zr", "Al", "Al", "Sb", "Sb", "Sb", "Sb", "Sb", "Al", "Sb", "Ni", "Zr", "Al", "Al", "Al", "Al", "Al", "Al", "Sb", "Sb", "Sb", "Sb", "Sb", "Sb", "Al", "Al", "Al", "Al", "Al", "Al", "Sb", "Sb", "Sb", "Sb", "Sb", "Sb", "Al", "Al", "Al", "Al", "Al", "Al", "Sb", "Sb", "Sb", "Sb", "Sb", "Sb", "Al", "Al", "Al", "Al", "Al", "Al", "Sb", "Sb", "Sb", "Sb", "Sb", "Sb", "Al", "Al", "Al", "Al", "Al", "Al", "Sb", "Sb", "Sb", "Sb", "Sb", "Sb", "Al", "Al", "Al", "Al", "Al", "Al", "Sb", "Sb", "Sb", "Sb", "Sb", "Sb", "Al", "Al", "Al", "Al", "Al", "Zr", "Al", "Sb", "Sb", "Sb", "Sb", "Sb", "Sb", "Sb", "Zr", "Zr", "Zr", "Zr", "Zr", "Zr", "Zr", "Zr", "Zr", "Ni", "Ni", "Ni", "Ni", "Ni", "Ni", "Ni", "Ni", "Ni", "Ni", "Ni", "Ni", "Ni", "Ni", "Ni", "Ni", "Ni", "Ni", "Zr", "Zr", "Zr", "Zr", "Zr", "Zr", "Zr", "Zr", "Zr", "Zr", "Zr", "Zr", "Zr", "Zr", "Zr", "Zr", "Zr", "Zr", "Ni", "Ni", "Ni", "Ni", "Ni", "Ni", "Ni", "Ni", "Ni", "Ni", "Ni", "Ni", "Ni", "Ni", "Ni", "Ni", "Ni", "Ni", "Zr", "Zr", "Zr", "Zr", "Zr", "Zr", "Zr", "Zr", "Zr"], "cartesian_positions_angstrom": [[2.12, 5.256, -15.271], [3.595, 8.107, -15.229], [-4.664, 9.098, -15.223], [-2.702, 4.246, -15.209], [0.695, 2.34, -15.198], [0.174, 10.113, -15.166], [-1.29, 7.142, -15.154], [-6.114, 6.201, -15.159], [-3.104, 11.964, -15.136], [-7.103, 8.657, -14.664], [-5.561, 11.619, -14.623], [1.145, 7.683, -14.607], [-0.296, 4.729, -14.61], [-4.155, 14.321, -14.588], [-1.728, 1.81, -14.594], [-2.234, 9.512, -14.563], [-0.741, 12.57, -14.517], [-3.702, 6.667, -14.501], [2.836, 6.592, -13.136], [-3.93, 10.438, -13.087], [-0.078, 0.811, -13.071], [1.0, 11.62, -13.072], [-0.539, 8.651, -13.044], [1.517, 3.952, -13.071], [-5.392, 7.791, -13.015], [-2.025, 5.555, -12.955], [-2.399, 13.482, -12.885], [-3.463, 15.884, -12.451], [-6.403, 10.235, -12.407], [0.329, 6.238, -12.313], [1.901, 9.062, -12.319], [-1.457, 11.002, -12.218], [-4.747, 12.934, -12.226], [-0.852, 3.255, -12.241], [-4.393, 5.235, -12.136], [-3.004, 7.995, -12.055], [1.586, 4.147, -10.664], [-5.745, 7.95, -10.588], [2.77, 6.583, -10.558], [-3.918, 10.522, -10.54], [1.158, 11.385, -10.554], [0.272, 0.652, -10.507], [-0.624, 8.384, -10.446], [-2.057, 5.604, -10.362], [-2.339, 13.908, -10.173], [-4.199, 6.464, -9.544], [-6.422, 10.87, -8.999], [-4.743, 13.264, -8.834], [0.049, 13.032, -8.76], [-0.138, 4.43, -8.72], [-4.457, 8.647, -8.477], [0.774, 8.761, -8.204], [3.392, 8.678, -8.214], [-0.035, 2.254, -7.005], [0.024, 6.498, -6.96], [-0.024, 10.999, -6.965], [-4.334, 6.46, -6.932], [-4.353, 10.915, -6.933], [-4.39, 15.251, -6.965], [-6.555, 6.555, -5.408], [-6.555, 10.925, -5.408], [2.185, 6.555, -5.408], [-2.185, 2.185, -5.408], [-2.185, 6.555, -5.408], [-2.185, 10.925, -5.408], [-6.555, 8.74, -3.863], [2.185, 4.37, -3.863], [2.185, 8.74, -3.863], [-2.185, 4.37, -3.863], [-2.185, 8.74, -3.863], [-2.185, 13.11, -3.863], [-4.37, 4.37, -2.318], [-4.37, 8.74, -2.318], [-4.37, 13.11, -2.318], [0.0, 0.0, -2.318], [0.0, 4.37, -2.318], [0.0, 8.74, -2.318], [-4.37, 6.555, -0.772], [-4.37, 10.925, -0.772], [-4.37, 15.295, -0.772], [0.0, 2.185, -0.772], [0.0, 6.555, -0.772], [0.0, 10.925, -0.772], [-2.185, 2.185, 0.772], [-2.185, 6.555, 0.772], [-2.185, 10.925, 0.772], [-6.555, 6.555, 0.772], [-6.555, 10.925, 0.772], [2.185, 6.555, 0.772], [-2.185, 4.37, 2.318], [-2.185, 8.74, 2.318], [-2.185, 13.11, 2.318], [-6.555, 8.74, 2.318], [2.185, 4.37, 2.318], [2.185, 8.74, 2.318], [0.0, 0.0, 3.863], [0.0, 4.37, 3.863], [0.0, 8.74, 3.863], [-4.37, 4.37, 3.863], [-4.37, 8.74, 3.863], [-4.37, 13.11, 3.863], [0.0, 2.185, 5.408], [0.0, 6.555, 5.408], [0.0, 10.925, 5.408], [-4.37, 6.555, 5.408], [-4.37, 10.925, 5.408], [-4.37, 15.295, 5.408], [-6.589, 6.549, 6.869], [-6.551, 10.978, 6.945], [2.168, 6.624, 7.088], [-2.205, 2.1, 7.013], [-2.142, 6.671, 6.944], [-2.188, 10.754, 6.918], [-2.22, 13.047, 8.272], [-6.466, 8.724, 8.356], [-2.066, 4.384, 8.361], [-1.746, 8.744, 8.551], [-6.48, 13.094, 8.632], [2.121, 8.81, 8.849], [-4.116, 7.847, 9.205], [-4.367, 5.288, 9.314], [-8.539, 8.846, 9.974], [-0.188, 4.141, 10.244], [-3.544, 12.922, 10.578], [-6.253, 13.215, 11.468], [1.236, 8.954, 11.754], [-2.335, 10.704, 11.699], [-0.168, 6.377, 11.723], [-7.233, 10.449, 11.757], [-4.675, 15.709, 11.797], [-2.118, 2.906, 11.836], [-1.065, 13.973, 11.835], [-3.873, 8.105, 11.877], [-4.867, 10.521, 13.579], [-3.477, 13.412, 13.559], [-6.383, 7.66, 13.578], [-2.884, 5.611, 13.578], [-0.126, 11.526, 13.608], [0.304, 3.785, 13.637], [3.46, 9.522, 13.646], [-1.409, 8.548, 13.659], [1.896, 6.708, 13.806], [-5.936, 12.933, 14.266], [0.996, 9.186, 14.311], [-7.301, 10.096, 14.356], [-2.498, 10.986, 14.36], [-0.547, 6.158, 14.369], [-4.367, 15.869, 14.389], [-0.974, 14.001, 14.39], [-2.046, 3.135, 14.408], [-3.933, 8.04, 14.44], [-5.606, 9.12, 15.892], [-4.199, 11.97, 15.889], [-0.769, 10.048, 15.905], [-2.715, 14.878, 15.908], [-3.693, 4.233, 15.912], [-2.214, 7.089, 15.927], [-0.299, 2.225, 15.945], [2.672, 8.165, 15.961], [1.156, 5.184, 15.965], [-1.764, 12.472, 16.496], [-6.617, 11.515, 16.515], [-3.176, 9.536, 16.528], [-5.135, 14.391, 16.528], [-7.994, 8.565, 16.524], [-1.266, 4.68, 16.532], [-4.669, 6.655, 16.536], [0.206, 7.636, 16.543], [1.627, 10.542, 16.564], [-0.775, 10.05, 18.809], [-3.712, 4.237, 18.791], [-2.704, 14.888, 18.805], [2.65, 8.103, 18.797], [-2.196, 7.107, 18.802], [-5.624, 9.093, 18.796], [-0.273, 2.256, 18.787], [-4.168, 11.975, 18.785], [1.151, 5.205, 18.81], [1.657, 10.552, 19.397], [-1.273, 4.658, 19.387], [-4.642, 6.685, 19.385], [-8.038, 8.573, 19.385], [0.222, 7.646, 19.378], [-3.19, 9.535, 19.391], [-6.598, 11.526, 19.377], [-1.754, 12.453, 19.379], [-5.143, 14.407, 19.381], [-0.031, 11.544, 21.069], [-2.951, 5.671, 21.058], [-6.333, 7.652, 21.066], [3.355, 9.541, 21.056], [-1.482, 8.54, 21.068], [-4.88, 10.571, 21.045], [0.423, 3.701, 21.064], [-3.467, 13.373, 21.06], [1.92, 6.707, 21.066], [-1.986, 3.241, 21.664], [-0.496, 6.133, 21.649], [-3.904, 8.105, 21.661], [-7.327, 10.05, 21.63], [0.916, 9.103, 21.654], [-2.422, 10.968, 21.66], [-5.919, 12.994, 21.644], [-1.04, 13.947, 21.624], [-4.38, 15.85, 21.651]]}, "structure_relaxed_in_r2scan": {"lattice_angstrom": [[4.37, 8.74, 0.0], [-8.74, 8.74, 0.0], [1.702, -3.439, 39.129]], "species": ["Zr", "Zr", "Zr", "Zr", "Zr", "Zr", "Zr", "Zr", "Zr", "Ni", "Ni", "Ni", "Ni", "Ni", "Ni", "Ni", "Ni", "Ni", "Ni", "Ni", "Ni", "Ni", "Ni", "Ni", "Ni", "Ni", "Ni", "Zr", "Zr", "Zr", "Zr", "Zr", "Zr", "Zr", "Zr", "Zr", "Al", "Al", "Sb", "Sb", "Sb", "Sb", "Sb", "Al", "Sb", "Ni", "Zr", "Al", "Al", "Al", "Al", "Al", "Al", "Sb", "Sb", "Sb", "Sb", "Sb", "Sb", "Al", "Al", "Al", "Al", "Al", "Al", "Sb", "Sb", "Sb", "Sb", "Sb", "Sb", "Al", "Al", "Al", "Al", "Al", "Al", "Sb", "Sb", "Sb", "Sb", "Sb", "Sb", "Al", "Al", "Al", "Al", "Al", "Al", "Sb", "Sb", "Sb", "Sb", "Sb", "Sb", "Al", "Al", "Al", "Al", "Al", "Al", "Sb", "Sb", "Sb", "Sb", "Sb", "Sb", "Al", "Al", "Al", "Al", "Al", "Al", "Sb", "Sb", "Sb", "Sb", "Sb", "Sb", "Al", "Al", "Al", "Al", "Al", "Zr", "Al", "Sb", "Sb", "Sb", "Sb", "Sb", "Sb", "Sb", "Zr", "Zr", "Zr", "Zr", "Zr", "Zr", "Zr", "Zr", "Zr", "Ni", "Ni", "Ni", "Ni", "Ni", "Ni", "Ni", "Ni", "Ni", "Ni", "Ni", "Ni", "Ni", "Ni", "Ni", "Ni", "Ni", "Ni", "Zr", "Zr", "Zr", "Zr", "Zr", "Zr", "Zr", "Zr", "Zr", "Zr", "Zr", "Zr", "Zr", "Zr", "Zr", "Zr", "Zr", "Zr", "Ni", "Ni", "Ni", "Ni", "Ni", "Ni", "Ni", "Ni", "Ni", "Ni", "Ni", "Ni", "Ni", "Ni", "Ni", "Ni", "Ni", "Ni", "Zr", "Zr", "Zr", "Zr", "Zr", "Zr", "Zr", "Zr", "Zr"], "cartesian_positions_angstrom": [[2.123, 5.255, -15.25], [3.61, 8.113, -15.205], [-4.651, 9.104, -15.199], [-2.713, 4.249, -15.184], [0.689, 2.338, -15.214], [0.174, 10.106, -15.186], [-1.291, 7.17, -15.157], [-6.106, 6.203, -15.15], [-3.136, 12.015, -15.154], [-7.087, 8.656, -14.649], [-5.59, 11.604, -14.644], [1.148, 7.678, -14.622], [-0.306, 4.749, -14.655], [-4.147, 14.376, -14.604], [-1.738, 1.8, -14.636], [-2.234, 9.557, -14.601], [-0.758, 12.566, -14.542], [-3.7, 6.664, -14.536], [2.837, 6.578, -13.118], [-3.908, 10.507, -13.098], [-0.062, 0.849, -13.07], [0.937, 11.548, -13.075], [-0.527, 8.72, -13.049], [1.48, 3.926, -13.092], [-5.394, 7.749, -13.001], [-2.036, 5.582, -12.974], [-2.423, 13.489, -12.92], [-3.47, 15.901, -12.408], [-6.381, 10.233, -12.41], [0.316, 6.245, -12.356], [1.925, 9.052, -12.378], [-1.473, 11.036, -12.227], [-4.778, 12.945, -12.238], [-0.926, 3.262, -12.347], [-4.392, 5.262, -12.147], [-2.965, 8.028, -12.15], [1.519, 4.089, -10.71], [-5.685, 7.946, -10.588], [2.681, 6.573, -10.545], [-3.926, 10.519, -10.551], [1.171, 11.368, -10.557], [0.272, 0.713, -10.517], [-0.629, 8.363, -10.452], [-2.012, 5.614, -10.393], [-2.353, 13.878, -10.233], [-4.117, 6.485, -9.562], [-6.37, 10.891, -8.989], [-4.794, 13.292, -8.897], [0.048, 13.044, -8.785], [-0.12, 4.439, -8.712], [-4.538, 8.601, -8.412], [0.778, 8.756, -8.217], [3.399, 8.705, -8.234], [-0.031, 2.256, -6.994], [0.024, 6.508, -6.95], [-0.029, 11.001, -6.979], [-4.33, 6.42, -6.917], [-4.37, 10.91, -6.89], [-4.377, 15.257, -6.999], [-6.555, 6.555, -5.408], [-6.555, 10.925, -5.408], [2.185, 6.555, -5.408], [-2.185, 2.185, -5.408], [-2.185, 6.555, -5.408], [-2.185, 10.925, -5.408], [-6.555, 8.74, -3.863], [2.185, 4.37, -3.863], [2.185, 8.74, -3.863], [-2.185, 4.37, -3.863], [-2.185, 8.74, -3.863], [-2.185, 13.11, -3.863], [-4.37, 4.37, -2.318], [-4.37, 8.74, -2.318], [-4.37, 13.11, -2.318], [0.0, 0.0, -2.318], [0.0, 4.37, -2.318], [0.0, 8.74, -2.318], [-4.37, 6.555, -0.772], [-4.37, 10.925, -0.772], [-4.37, 15.295, -0.772], [0.0, 2.185, -0.772], [0.0, 6.555, -0.772], [0.0, 10.925, -0.772], [-2.185, 2.185, 0.772], [-2.185, 6.555, 0.772], [-2.185, 10.925, 0.772], [-6.555, 6.555, 0.772], [-6.555, 10.925, 0.772], [2.185, 6.555, 0.772], [-2.185, 4.37, 2.318], [-2.185, 8.74, 2.318], [-2.185, 13.11, 2.318], [-6.555, 8.74, 2.318], [2.185, 4.37, 2.318], [2.185, 8.74, 2.318], [0.0, 0.0, 3.863], [0.0, 4.37, 3.863], [0.0, 8.74, 3.863], [-4.37, 4.37, 3.863], [-4.37, 8.74, 3.863], [-4.37, 13.11, 3.863], [0.0, 2.185, 5.408], [0.0, 6.555, 5.408], [0.0, 10.925, 5.408], [-4.37, 6.555, 5.408], [-4.37, 10.925, 5.408], [-4.37, 15.295, 5.408], [-6.589, 6.535, 6.879], [-6.551, 10.969, 6.948], [2.17, 6.632, 7.101], [-2.202, 2.098, 7.01], [-2.14, 6.667, 6.943], [-2.185, 10.754, 6.911], [-2.216, 13.026, 8.298], [-6.46, 8.722, 8.356], [-2.049, 4.378, 8.362], [-1.734, 8.751, 8.538], [-6.464, 13.087, 8.653], [2.115, 8.817, 8.864], [-4.101, 7.843, 9.181], [-4.354, 5.285, 9.302], [-8.536, 8.866, 9.964], [-0.189, 4.104, 10.256], [-3.577, 12.838, 10.574], [-6.23, 13.222, 11.531], [1.233, 8.97, 11.755], [-2.224, 10.676, 11.678], [-0.234, 6.357, 11.745], [-7.212, 10.479, 11.714], [-4.668, 15.753, 11.816], [-2.11, 2.845, 11.826], [-1.084, 13.971, 11.822], [-3.891, 8.108, 11.863], [-4.84, 10.55, 13.517], [-3.472, 13.426, 13.573], [-6.36, 7.656, 13.67], [-2.936, 5.65, 13.669], [-0.106, 11.54, 13.636], [0.276, 3.801, 13.612], [3.48, 9.513, 13.673], [-1.4, 8.544, 13.673], [1.875, 6.715, 13.809], [-5.937, 12.928, 14.203], [1.003, 9.182, 14.308], [-7.275, 10.171, 14.299], [-2.482, 10.988, 14.326], [-0.567, 6.142, 14.374], [-4.372, 15.838, 14.388], [-1.011, 13.957, 14.384], [-2.042, 3.167, 14.403], [-3.9, 8.1, 14.415], [-5.615, 9.142, 15.871], [-4.19, 11.982, 15.864], [-0.768, 10.033, 15.922], [-2.72, 14.872, 15.933], [-3.695, 4.235, 15.938], [-2.217, 7.12, 15.953], [-0.281, 2.248, 15.933], [2.666, 8.154, 15.96], [1.162, 5.178, 15.939], [-1.759, 12.467, 16.493], [-6.599, 11.524, 16.484], [-3.193, 9.566, 16.505], [-5.134, 14.392, 16.513], [-8.0, 8.584, 16.501], [-1.263, 4.692, 16.53], [-4.67, 6.664, 16.52], [0.208, 7.63, 16.534], [1.633, 10.55, 16.539], [-0.774, 10.058, 18.811], [-3.705, 4.236, 18.809], [-2.708, 14.898, 18.819], [2.649, 8.099, 18.807], [-2.218, 7.13, 18.808], [-5.62, 9.09, 18.807], [-0.272, 2.267, 18.798], [-4.162, 11.98, 18.804], [1.161, 5.198, 18.81], [1.658, 10.542, 19.384], [-1.266, 4.675, 19.372], [-4.654, 6.671, 19.381], [-8.038, 8.585, 19.364], [0.212, 7.64, 19.363], [-3.191, 9.549, 19.379], [-6.596, 11.527, 19.369], [-1.746, 12.469, 19.38], [-5.142, 14.396, 19.374], [-0.034, 11.52, 21.087], [-2.955, 5.663, 21.065], [-6.344, 7.647, 21.08], [3.356, 9.543, 21.062], [-1.48, 8.577, 21.072], [-4.892, 10.548, 21.059], [0.433, 3.736, 21.073], [-3.45, 13.407, 21.08], [1.901, 6.674, 21.068], [-1.977, 3.24, 21.649], [-0.528, 6.156, 21.641], [-3.901, 8.1, 21.648], [-7.338, 10.062, 21.631], [0.928, 9.088, 21.651], [-2.444, 10.99, 21.655], [-5.896, 12.982, 21.648], [-1.02, 13.938, 21.642], [-4.402, 15.864, 21.647]]}}, {"contact_face": "(001)", "contact_strains_percent": [-0.4, -2.5], "area_angstrom2": 95.5, "formula": "Al41Ni48Sb46Zr49", "electron_barrier_eV": 1.0, "hole_barrier_eV": 0.57, "interface_energy_J_per_m2": 0.67, "rough_electron_barriers_at_the_semiconductors_upper_and_lower_faces_from_the_field_in_its_middle_eV": [0.86, 1.14], "k_mesh": [4, 4, 1], "largest_force_eV_per_angstrom": 0.067, "relaxation_settled": true, "thickest_mixed_layer_angstrom": 3.3, "contact_atoms": 97, "contact_atoms_over_3.6_angstrom_from_the_semiconductors": 61, "structure_from_the_learned_potential": {"lattice_angstrom": [[4.37, 8.74, 0.0], [-8.74, 4.37, 0.0], [-4.517, -2.537, 42.284]], "species": ["Zr", "Zr", "Zr", "Zr", "Zr", "Ni", "Ni", "Ni", "Ni", "Zr", "Ni", "Ni", "Zr", "Zr", "Ni", "Ni", "Zr", "Ni", "Zr", "Ni", "Zr", "Zr", "Ni", "Ni", "Sb", "Sb", "Al", "Sb", "Al", "Sb", "Al", "Sb", "Sb", "Zr", "Al", "Al", "Sb", "Sb", "Sb", "Sb", "Sb", "Al", "Al", "Al", "Al", "Al", "Sb", "Sb", "Sb", "Sb", "Sb", "Al", "Al", "Al", "Al", "Al", "Sb", "Sb", "Sb", "Sb", "Sb", "Al", "Al", "Al", "Al", "Al", "Sb", "Sb", "Sb", "Sb", "Sb", "Al", "Al", "Al", "Al", "Al", "Sb", "Sb", "Sb", "Sb", "Sb", "Al", "Al", "Al", "Al", "Al", "Sb", "Sb", "Sb", "Sb", "Sb", "Al", "Al", "Al", "Al", "Al", "Sb", "Sb", "Sb", "Sb", "Sb", "Al", "Zr", "Al", "Sb", "Al", "Al", "Al", "Al", "Sb", "Sb", "Sb", "Ni", "Ni", "Ni", "Zr", "Ni", "Zr", "Zr", "Ni", "Zr", "Ni", "Zr", "Sb", "Zr", "Ni", "Ni", "Ni", "Zr", "Ni", "Ni", "Zr", "Zr", "Ni", "Zr", "Zr", "Ni", "Ni", "Ni", "Ni", "Ni", "Ni", "Zr", "Zr", "Zr", "Zr", "Zr", "Zr", "Zr", "Zr", "Zr", "Zr", "Zr", "Zr", "Ni", "Ni", "Ni", "Ni", "Ni", "Ni", "Ni", "Ni", "Ni", "Ni", "Ni", "Ni", "Zr", "Zr", "Zr", "Zr", "Zr", "Zr", "Zr", "Zr", "Zr", "Zr", "Zr", "Zr", "Ni", "Ni", "Ni", "Ni", "Ni", "Ni"], "cartesian_positions_angstrom": [[-4.622, 6.296, -17.043], [-6.109, 3.456, -17.053], [1.961, 8.564, -16.998], [-0.977, 2.729, -16.92], [-3.152, 9.205, -16.868], [-0.696, 7.966, -16.918], [-7.296, 5.92, -16.948], [-3.57, 2.39, -16.934], [-4.345, 11.664, -16.912], [0.523, 5.574, -16.818], [-5.865, 8.635, -16.869], [-2.178, 5.023, -16.852], [-0.447, 9.782, -15.094], [0.119, 0.286, -14.967], [-4.478, 7.74, -14.958], [-6.013, 5.09, -14.936], [-5.492, 10.374, -14.946], [0.818, 7.535, -14.916], [-1.809, 6.732, -14.895], [-2.768, 11.299, -14.849], [-3.65, 4.047, -14.822], [-7.078, 7.51, -14.796], [-2.246, 1.724, -14.753], [-1.024, 4.11, -14.562], [-2.894, 9.107, -13.578], [0.763, 5.599, -13.313], [2.14, 8.548, -13.271], [-4.722, 6.251, -12.966], [-6.216, 3.772, -12.948], [-0.412, 2.278, -12.813], [-2.019, 5.297, -12.488], [-4.046, 2.134, -12.508], [-4.362, 11.445, -12.444], [-0.505, 8.021, -12.053], [-6.751, 6.785, -11.214], [-2.116, 2.245, -10.715], [-6.534, 4.358, -10.146], [2.105, 8.408, -10.154], [2.191, 4.748, -10.059], [-2.29, 8.63, -10.01], [-2.102, 4.71, -9.851], [-4.375, 12.993, -8.581], [-0.082, 8.707, -8.53], [-4.419, 4.452, -8.504], [-4.447, 8.717, -8.505], [0.148, 4.406, -8.422], [-4.362, 2.205, -7.01], [-4.384, 6.579, -6.917], [-4.361, 10.89, -6.946], [-0.014, 2.124, -7.016], [0.01, 6.582, -6.895], [2.185, 6.555, -5.408], [-2.185, 2.185, -5.408], [-2.185, 6.555, -5.408], [-2.185, 10.925, -5.408], [-6.555, 6.555, -5.408], [2.185, 8.74, -3.863], [-2.185, 4.37, -3.863], [-2.185, 8.74, -3.863], [-6.555, 4.37, -3.863], [2.185, 4.37, -3.863], [-4.37, 8.74, -2.318], [0.0, 0.0, -2.318], [0.0, 4.37, -2.318], [0.0, 8.74, -2.318], [-4.37, 4.37, -2.318], [-4.37, 10.925, -0.772], [0.0, 2.185, -0.772], [0.0, 6.555, -0.772], [-4.37, 2.185, -0.772], [-4.37, 6.555, -0.772], [-2.185, 6.555, 0.772], [-2.185, 10.925, 0.772], [-6.555, 6.555, 0.772], [2.185, 6.555, 0.772], [-2.185, 2.185, 0.772], [-2.185, 8.74, 2.318], [-6.555, 4.37, 2.318], [2.185, 4.37, 2.318], [2.185, 8.74, 2.318], [-2.185, 4.37, 2.318], [0.0, 4.37, 3.863], [0.0, 8.74, 3.863], [-4.37, 4.37, 3.863], [-4.37, 8.74, 3.863], [-4.37, 13.11, 3.863], [0.0, 6.555, 5.408], [-4.37, 2.185, 5.408], [-4.37, 6.555, 5.408], [-4.37, 10.925, 5.408], [0.0, 2.185, 5.408], [-6.538, 6.433, 6.977], [2.156, 6.775, 6.9], [-2.218, 2.276, 6.967], [-2.161, 6.547, 6.98], [-2.165, 10.824, 6.966], [2.125, 4.486, 8.264], [-1.754, 8.675, 8.485], [1.38, 8.894, 8.432], [-6.207, 4.23, 8.528], [-2.126, 4.371, 8.61], [-4.214, 8.674, 9.424], [2.556, 6.984, 10.252], [-4.132, 3.765, 10.512], [-0.408, 0.974, 10.458], [1.233, 4.272, 10.747], [-1.409, 3.459, 11.06], [-6.772, 4.249, 11.131], [1.129, 9.883, 11.186], [-5.12, 7.046, 11.373], [-0.117, 6.681, 11.428], [-3.663, 10.362, 11.482], [-5.116, 4.934, 12.649], [1.465, 8.083, 12.809], [-0.194, 4.452, 12.782], [-2.62, 5.886, 12.843], [-1.594, 1.862, 12.905], [-7.604, 6.588, 12.909], [-1.218, 9.039, 12.919], [-2.111, 11.607, 13.05], [2.47, 5.344, 13.014], [-3.76, 8.366, 13.036], [4.032, 8.213, 13.123], [-3.9, 2.979, 13.612], [0.018, 6.532, 14.812], [-2.354, 7.659, 14.911], [1.243, 4.007, 14.914], [2.672, 7.01, 14.978], [-5.019, 7.221, 14.941], [-0.127, 1.236, 15.035], [-3.689, 5.043, 15.036], [-1.319, 3.597, 15.037], [-3.592, 10.103, 15.042], [-1.043, 10.398, 15.113], [1.54, 9.381, 15.113], [-6.406, 4.309, 15.146], [-3.819, 8.361, 17.058], [-2.374, 11.277, 17.099], [1.236, 7.575, 17.062], [-5.166, 5.605, 17.079], [-1.584, 1.916, 17.083], [-0.084, 4.855, 17.045], [2.499, 5.268, 17.004], [3.946, 8.189, 17.077], [-1.149, 8.856, 17.138], [1.088, 2.38, 17.086], [-4.04, 3.095, 17.078], [-2.522, 6.009, 17.106], [0.085, 6.471, 19.207], [1.559, 9.389, 19.111], [-3.584, 10.122, 19.156], [-1.35, 3.571, 19.131], [-6.45, 4.299, 19.09], [-5.024, 7.222, 19.173], [-2.388, 7.674, 19.186], [-0.885, 10.621, 19.133], [2.723, 6.929, 19.138], [-3.782, 4.81, 19.149], [-0.144, 1.158, 19.126], [1.304, 4.091, 19.152], [-3.816, 8.394, 21.237], [-2.301, 11.392, 21.196], [1.308, 7.725, 21.197], [-5.235, 5.474, 21.234], [-1.574, 1.88, 21.202], [-0.175, 4.709, 21.24], [2.492, 5.26, 21.257], [3.976, 8.193, 21.192], [-1.145, 8.931, 21.187], [1.081, 2.327, 21.221], [-4.018, 3.079, 21.184], [-2.59, 5.983, 21.266], [0.075, 6.484, 23.256], [1.511, 9.42, 23.253], [-3.537, 10.142, 23.22], [-1.372, 3.532, 23.35], [-6.443, 4.284, 23.322], [-4.992, 7.193, 23.334], [-2.321, 7.765, 23.28], [-0.878, 10.654, 23.297], [2.733, 7.016, 23.23], [-3.816, 4.692, 23.321], [-0.155, 1.156, 23.297], [1.256, 3.973, 23.297]]}, "structure_relaxed_in_r2scan": {"lattice_angstrom": [[4.37, 8.74, 0.0], [-8.74, 4.37, 0.0], [-4.522, -2.533, 42.243]], "species": ["Zr", "Zr", "Zr", "Zr", "Zr", "Ni", "Ni", "Ni", "Ni", "Zr", "Ni", "Ni", "Zr", "Zr", "Ni", "Ni", "Zr", "Ni", "Zr", "Ni", "Zr", "Zr", "Ni", "Ni", "Sb", "Sb", "Al", "Sb", "Al", "Sb", "Al", "Sb", "Sb", "Zr", "Al", "Al", "Sb", "Sb", "Sb", "Sb", "Sb", "Al", "Al", "Al", "Al", "Al", "Sb", "Sb", "Sb", "Sb", "Sb", "Al", "Al", "Al", "Al", "Al", "Sb", "Sb", "Sb", "Sb", "Sb", "Al", "Al", "Al", "Al", "Al", "Sb", "Sb", "Sb", "Sb", "Sb", "Al", "Al", "Al", "Al", "Al", "Sb", "Sb", "Sb", "Sb", "Sb", "Al", "Al", "Al", "Al", "Al", "Sb", "Sb", "Sb", "Sb", "Sb", "Al", "Al", "Al", "Al", "Al", "Sb", "Sb", "Sb", "Sb", "Sb", "Al", "Zr", "Al", "Sb", "Al", "Al", "Al", "Al", "Sb", "Sb", "Sb", "Ni", "Ni", "Ni", "Zr", "Ni", "Zr", "Zr", "Ni", "Zr", "Ni", "Zr", "Sb", "Zr", "Ni", "Ni", "Ni", "Zr", "Ni", "Ni", "Zr", "Zr", "Ni", "Zr", "Zr", "Ni", "Ni", "Ni", "Ni", "Ni", "Ni", "Zr", "Zr", "Zr", "Zr", "Zr", "Zr", "Zr", "Zr", "Zr", "Zr", "Zr", "Zr", "Ni", "Ni", "Ni", "Ni", "Ni", "Ni", "Ni", "Ni", "Ni", "Ni", "Ni", "Ni", "Zr", "Zr", "Zr", "Zr", "Zr", "Zr", "Zr", "Zr", "Zr", "Zr", "Zr", "Zr", "Ni", "Ni", "Ni", "Ni", "Ni", "Ni"], "cartesian_positions_angstrom": [[-4.628, 6.299, -17.04], [-6.102, 3.463, -17.05], [1.956, 8.587, -16.968], [-1.001, 2.762, -16.934], [-3.159, 9.234, -16.838], [-0.706, 7.974, -16.913], [-7.32, 5.933, -16.948], [-3.583, 2.41, -16.934], [-4.349, 11.704, -16.918], [0.522, 5.581, -16.797], [-5.899, 8.619, -16.875], [-2.188, 5.06, -16.865], [-0.426, 9.786, -15.065], [0.106, 0.305, -14.976], [-4.483, 7.772, -14.977], [-6.027, 5.082, -14.943], [-5.492, 10.369, -14.962], [0.791, 7.505, -14.921], [-1.792, 6.723, -14.871], [-2.782, 11.325, -14.856], [-3.659, 4.063, -14.814], [-7.059, 7.487, -14.774], [-2.227, 1.752, -14.753], [-1.023, 4.14, -14.541], [-2.904, 9.128, -13.599], [0.792, 5.604, -13.266], [2.127, 8.558, -13.293], [-4.715, 6.258, -12.986], [-6.199, 3.754, -12.933], [-0.41, 2.29, -12.797], [-2.011, 5.337, -12.445], [-4.036, 2.142, -12.483], [-4.377, 11.514, -12.472], [-0.527, 8.042, -12.053], [-6.735, 6.824, -11.241], [-2.088, 2.212, -10.695], [-6.522, 4.39, -10.169], [2.097, 8.393, -10.138], [2.203, 4.765, -10.047], [-2.297, 8.602, -10.005], [-2.092, 4.663, -9.847], [-4.366, 12.982, -8.594], [-0.097, 8.697, -8.525], [-4.408, 4.452, -8.509], [-4.455, 8.707, -8.479], [0.164, 4.401, -8.416], [-4.365, 2.202, -7.011], [-4.382, 6.562, -6.904], [-4.357, 10.894, -6.938], [-0.011, 2.113, -7.014], [0.009, 6.575, -6.89], [2.185, 6.555, -5.408], [-2.185, 2.185, -5.408], [-2.185, 6.555, -5.408], [-2.185, 10.925, -5.408], [-6.555, 6.555, -5.408], [2.185, 8.74, -3.863], [-2.185, 4.37, -3.863], [-2.185, 8.74, -3.863], [-6.555, 4.37, -3.863], [2.185, 4.37, -3.863], [-4.37, 8.74, -2.318], [0.0, 0.0, -2.318], [0.0, 4.37, -2.318], [0.0, 8.74, -2.318], [-4.37, 4.37, -2.318], [-4.37, 10.925, -0.772], [0.0, 2.185, -0.772], [0.0, 6.555, -0.772], [-4.37, 2.185, -0.772], [-4.37, 6.555, -0.772], [-2.185, 6.555, 0.772], [-2.185, 10.925, 0.772], [-6.555, 6.555, 0.772], [2.185, 6.555, 0.772], [-2.185, 2.185, 0.772], [-2.185, 8.74, 2.318], [-6.555, 4.37, 2.318], [2.185, 4.37, 2.318], [2.185, 8.74, 2.318], [-2.185, 4.37, 2.318], [0.0, 4.37, 3.863], [0.0, 8.74, 3.863], [-4.37, 4.37, 3.863], [-4.37, 8.74, 3.863], [-4.37, 13.11, 3.863], [0.0, 6.555, 5.408], [-4.37, 2.185, 5.408], [-4.37, 6.555, 5.408], [-4.37, 10.925, 5.408], [0.0, 2.185, 5.408], [-6.534, 6.441, 6.968], [2.165, 6.746, 6.891], [-2.21, 2.264, 6.976], [-2.159, 6.559, 6.985], [-2.174, 10.804, 6.97], [2.065, 4.485, 8.273], [-1.809, 8.67, 8.521], [1.412, 8.855, 8.408], [-6.228, 4.233, 8.531], [-2.073, 4.375, 8.619], [-4.268, 8.666, 9.424], [2.547, 6.975, 10.28], [-4.122, 3.761, 10.47], [-0.399, 0.976, 10.455], [1.198, 4.3, 10.76], [-1.404, 3.452, 11.094], [-6.766, 4.264, 11.135], [1.12, 9.906, 11.156], [-5.126, 7.06, 11.413], [-0.152, 6.736, 11.426], [-3.664, 10.345, 11.488], [-5.089, 4.913, 12.624], [1.47, 8.076, 12.803], [-0.2, 4.505, 12.8], [-2.613, 5.915, 12.888], [-1.595, 1.806, 12.921], [-7.622, 6.603, 12.923], [-1.217, 9.062, 12.975], [-2.105, 11.606, 13.049], [2.443, 5.364, 13.047], [-3.767, 8.381, 13.069], [4.027, 8.201, 13.124], [-3.882, 2.965, 13.586], [0.002, 6.547, 14.804], [-2.356, 7.673, 14.952], [1.243, 3.995, 14.928], [2.686, 7.012, 14.988], [-5.016, 7.231, 14.96], [-0.085, 1.218, 15.045], [-3.7, 5.014, 15.047], [-1.307, 3.586, 15.046], [-3.591, 10.1, 15.064], [-1.019, 10.433, 15.146], [1.552, 9.369, 15.129], [-6.391, 4.302, 15.144], [-3.846, 8.388, 17.066], [-2.385, 11.29, 17.104], [1.223, 7.58, 17.068], [-5.175, 5.608, 17.083], [-1.585, 1.918, 17.073], [-0.103, 4.861, 17.054], [2.465, 5.284, 17.014], [3.946, 8.195, 17.083], [-1.156, 8.858, 17.142], [1.086, 2.381, 17.105], [-4.034, 3.096, 17.085], [-2.541, 6.03, 17.096], [0.076, 6.475, 19.229], [1.553, 9.39, 19.098], [-3.587, 10.122, 19.16], [-1.35, 3.575, 19.116], [-6.438, 4.3, 19.08], [-5.013, 7.221, 19.174], [-2.384, 7.662, 19.186], [-0.88, 10.622, 19.117], [2.719, 6.93, 19.139], [-3.763, 4.816, 19.135], [-0.139, 1.154, 19.114], [1.304, 4.088, 19.156], [-3.838, 8.402, 21.224], [-2.302, 11.409, 21.171], [1.292, 7.741, 21.186], [-5.234, 5.486, 21.219], [-1.584, 1.889, 21.187], [-0.194, 4.708, 21.241], [2.478, 5.262, 21.251], [3.968, 8.202, 21.168], [-1.147, 8.942, 21.174], [1.072, 2.333, 21.198], [-4.011, 3.088, 21.164], [-2.588, 5.99, 21.261], [0.067, 6.493, 23.233], [1.516, 9.414, 23.226], [-3.53, 10.146, 23.168], [-1.371, 3.525, 23.346], [-6.428, 4.291, 23.296], [-4.991, 7.2, 23.321], [-2.327, 7.761, 23.258], [-0.86, 10.67, 23.263], [2.735, 7.021, 23.202], [-3.809, 4.7, 23.307], [-0.14, 1.156, 23.275], [1.261, 3.959, 23.283]]}}, {"contact_face": "(010)", "contact_strains_percent": [2.6, -6.0], "area_angstrom2": 76.4, "formula": "Al30Ni36Sb32Zr38", "electron_barrier_eV": 0.92, "hole_barrier_eV": 0.65, "interface_energy_J_per_m2": 0.38, "rough_electron_barriers_at_the_semiconductors_upper_and_lower_faces_from_the_field_in_its_middle_eV": [1.39, 0.45], "depth_of_the_deepest_atom_whose_bonding_differs_from_the_bulks_angstrom": 4.7, "k_mesh": [4, 4, 1], "largest_force_eV_per_angstrom": 0.118, "relaxation_settled": true, "thickest_mixed_layer_angstrom": 1.7, "contact_atoms": 74, "contact_atoms_over_3.6_angstrom_from_the_semiconductors": 48, "structure_from_the_learned_potential": {"lattice_angstrom": [[-8.74, 0.0, 0.0], [-4.37, -8.74, 0.0], [2.697, 1.4, 38.564]], "species": ["Zr", "Zr", "Zr", "Zr", "Zr", "Zr", "Ni", "Ni", "Ni", "Ni", "Ni", "Ni", "Ni", "Ni", "Ni", "Ni", "Ni", "Ni", "Zr", "Zr", "Zr", "Zr", "Zr", "Zr", "Al", "Al", "Sb", "Sb", "Sb", "Sb", "Zr", "Zr", "Al", "Al", "Al", "Al", "Sb", "Sb", "Sb", "Sb", "Al", "Al", "Al", "Al", "Sb", "Sb", "Sb", "Sb", "Al", "Al", "Al", "Al", "Sb", "Sb", "Sb", "Sb", "Al", "Al", "Al", "Al", "Sb", "Sb", "Sb", "Sb", "Al", "Al", "Al", "Al", "Sb", "Sb", "Sb", "Sb", "Al", "Al", "Al", "Al", "Sb", "Sb", "Sb", "Sb", "Al", "Al", "Al", "Sb", "Sb", "Al", "Sb", "Sb", "Zr", "Zr", "Zr", "Zr", "Zr", "Zr", "Ni", "Ni", "Ni", "Ni", "Ni", "Ni", "Ni", "Ni", "Ni", "Ni", "Ni", "Ni", "Zr", "Zr", "Zr", "Zr", "Zr", "Zr", "Zr", "Zr", "Zr", "Zr", "Zr", "Zr", "Ni", "Ni", "Ni", "Ni", "Ni", "Ni", "Ni", "Ni", "Ni", "Ni", "Ni", "Ni", "Zr", "Zr", "Zr", "Zr", "Zr", "Zr"], "cartesian_positions_angstrom": [[-5.002, -5.24, -15.313], [-12.268, -8.113, -15.318], [-10.037, -3.733, -15.29], [-8.624, -6.656, -15.288], [-2.835, -0.894, -15.269], [-6.411, -2.296, -15.237], [-6.093, -7.458, -14.725], [-5.384, -0.092, -14.702], [-11.181, -5.892, -14.694], [-8.979, -1.548, -14.66], [-7.512, -4.461, -14.654], [-3.841, -3.107, -14.63], [-4.266, -6.669, -13.193], [-7.95, -8.163, -13.153], [-9.373, -5.093, -13.157], [-7.212, -0.77, -13.105], [-5.65, -3.831, -13.112], [-1.99, -2.395, -13.101], [-6.751, -6.021, -12.419], [-10.484, -7.344, -12.411], [-1.039, -0.122, -12.371], [-4.662, -1.602, -12.385], [-8.188, -2.951, -12.314], [-3.133, -4.497, -12.273], [-4.287, -6.708, -10.789], [-7.985, -8.143, -10.751], [-9.028, -5.371, -10.64], [-5.755, -3.876, -10.494], [-2.248, -2.136, -10.481], [-7.157, -0.604, -10.426], [-6.541, -6.43, -9.034], [-10.893, -6.784, -8.942], [-0.75, -0.127, -8.842], [-3.813, -4.4, -8.682], [-9.885, -4.034, -8.486], [-3.586, -0.018, -8.218], [-4.369, -6.584, -6.95], [-8.728, -6.395, -6.923], [-8.794, -2.084, -7.014], [-4.332, -2.268, -6.988], [-6.555, -2.185, -5.408], [-2.185, -2.185, -5.408], [-6.555, -6.555, -5.408], [-10.925, -6.555, -5.408], [-10.925, -8.74, -3.863], [-6.555, -8.74, -3.863], [-6.555, -4.37, -3.863], [-2.185, -4.37, -3.863], [-4.37, -4.37, -2.318], [-8.74, -4.37, -2.318], [0.0, 0.0, -2.318], [-4.37, 0.0, -2.318], [-4.37, -2.185, -0.772], [-8.74, -2.185, -0.772], [-4.37, -6.555, -0.772], [-8.74, -6.555, -0.772], [-10.925, -6.555, 0.772], [-6.555, -6.555, 0.772], [-6.555, -2.185, 0.772], [-2.185, -2.185, 0.772], [-2.185, -4.37, 2.318], [-6.555, -4.37, 2.318], [-10.925, -8.74, 2.318], [-6.555, -8.74, 2.318], [-4.37, 0.0, 3.863], [0.0, 0.0, 3.863], [-4.37, -4.37, 3.863], [-8.74, -4.37, 3.863], [-8.74, -6.555, 5.408], [-4.37, -6.555, 5.408], [-4.37, -2.185, 5.408], [-8.74, -2.185, 5.408], [-2.174, -2.22, 6.969], [-6.563, -2.272, 6.988], [-10.893, -6.534, 6.991], [-6.591, -6.524, 6.908], [-6.821, -8.665, 8.394], [-10.537, -4.365, 8.53], [-6.467, -0.063, 8.501], [-6.732, -4.454, 8.573], [-4.239, -4.5, 9.446], [-4.486, -8.553, 9.604], [-8.399, -4.534, 11.03], [-7.515, -7.455, 11.138], [-3.487, -6.432, 11.174], [-5.917, -0.161, 11.185], [-9.437, -1.867, 11.201], [-4.823, -2.706, 11.274], [-5.914, -5.29, 12.824], [-2.317, -3.862, 12.745], [-9.695, -6.681, 13.008], [-7.188, -2.382, 13.092], [-4.607, -8.311, 13.12], [-3.599, -0.874, 13.186], [-8.446, -4.544, 13.598], [-6.315, -0.133, 13.671], [-3.495, -5.948, 13.734], [-7.126, -7.305, 13.756], [-1.061, -1.875, 13.769], [-4.671, -3.256, 13.791], [-10.344, -5.209, 15.193], [-6.58, -3.895, 15.248], [-5.295, -6.707, 15.278], [-2.877, -2.488, 15.301], [-8.908, -8.15, 15.312], [-8.047, -0.941, 15.321], [-11.434, -7.455, 15.884], [-5.476, -1.652, 15.899], [-7.805, -5.994, 15.894], [-9.103, -3.128, 15.921], [-1.918, -0.213, 15.916], [-4.095, -4.59, 15.932], [-8.844, -8.195, 18.184], [-5.243, -6.756, 18.16], [-10.296, -5.281, 18.135], [-6.622, -3.827, 18.15], [-2.97, -2.392, 18.172], [-8.067, -0.912, 18.183], [-5.504, -1.664, 18.75], [-1.902, -0.213, 18.749], [-11.421, -7.437, 18.742], [-7.777, -5.982, 18.75], [-4.099, -4.577, 18.764], [-9.159, -3.116, 18.762], [-3.71, -0.92, 20.434], [-4.469, -8.232, 20.427], [-9.606, -6.692, 20.41], [-5.944, -5.262, 20.418], [-2.254, -3.872, 20.415], [-7.34, -2.36, 20.415], [-4.799, -3.092, 21.021], [-1.184, -1.666, 21.025], [-6.259, -0.167, 21.016], [-7.026, -7.464, 21.004], [-3.423, -6.034, 21.004], [-8.45, -4.538, 21.018]]}, "structure_relaxed_in_r2scan": {"lattice_angstrom": [[-8.74, 0.0, 0.0], [-4.37, -8.74, 0.0], [2.687, 1.368, 38.633]], "species": ["Zr", "Zr", "Zr", "Zr", "Zr", "Zr", "Ni", "Ni", "Ni", "Ni", "Ni", "Ni", "Ni", "Ni", "Ni", "Ni", "Ni", "Ni", "Zr", "Zr", "Zr", "Zr", "Zr", "Zr", "Al", "Al", "Sb", "Sb", "Sb", "Sb", "Zr", "Zr", "Al", "Al", "Al", "Al", "Sb", "Sb", "Sb", "Sb", "Al", "Al", "Al", "Al", "Sb", "Sb", "Sb", "Sb", "Al", "Al", "Al", "Al", "Sb", "Sb", "Sb", "Sb", "Al", "Al", "Al", "Al", "Sb", "Sb", "Sb", "Sb", "Al", "Al", "Al", "Al", "Sb", "Sb", "Sb", "Sb", "Al", "Al", "Al", "Al", "Sb", "Sb", "Sb", "Sb", "Al", "Al", "Al", "Sb", "Sb", "Al", "Sb", "Sb", "Zr", "Zr", "Zr", "Zr", "Zr", "Zr", "Ni", "Ni", "Ni", "Ni", "Ni", "Ni", "Ni", "Ni", "Ni", "Ni", "Ni", "Ni", "Zr", "Zr", "Zr", "Zr", "Zr", "Zr", "Zr", "Zr", "Zr", "Zr", "Zr", "Zr", "Ni", "Ni", "Ni", "Ni", "Ni", "Ni", "Ni", "Ni", "Ni", "Ni", "Ni", "Ni", "Zr", "Zr", "Zr", "Zr", "Zr", "Zr"], "cartesian_positions_angstrom": [[-4.978, -5.226, -15.297], [-12.274, -8.083, -15.291], [-10.013, -3.711, -15.285], [-8.618, -6.646, -15.283], [-2.824, -0.864, -15.25], [-6.402, -2.274, -15.239], [-6.094, -7.432, -14.678], [-5.394, -0.06, -14.684], [-11.178, -5.871, -14.682], [-8.98, -1.512, -14.658], [-7.472, -4.468, -14.663], [-3.812, -3.083, -14.633], [-4.253, -6.662, -13.132], [-7.967, -8.146, -13.117], [-9.344, -5.088, -13.166], [-7.247, -0.698, -13.09], [-5.596, -3.854, -13.113], [-1.951, -2.37, -13.086], [-6.754, -6.02, -12.402], [-10.484, -7.299, -12.386], [-1.055, -0.109, -12.288], [-4.708, -1.592, -12.392], [-8.114, -2.938, -12.378], [-3.106, -4.472, -12.304], [-4.274, -6.676, -10.697], [-8.11, -8.103, -10.716], [-9.007, -5.274, -10.651], [-5.696, -3.93, -10.476], [-2.37, -2.094, -10.489], [-7.183, -0.627, -10.418], [-6.65, -6.414, -9.011], [-10.64, -6.913, -9.013], [-0.888, -0.11, -8.92], [-3.852, -4.634, -8.616], [-10.017, -3.979, -8.526], [-3.688, -0.014, -8.194], [-4.346, -6.758, -6.965], [-8.727, -6.335, -6.859], [-8.824, -2.063, -7.076], [-4.346, -2.32, -6.995], [-6.555, -2.185, -5.408], [-2.185, -2.185, -5.408], [-6.555, -6.555, -5.408], [-10.925, -6.555, -5.408], [-10.925, -8.74, -3.863], [-6.555, -8.74, -3.863], [-6.555, -4.37, -3.863], [-2.185, -4.37, -3.863], [-4.37, -4.37, -2.318], [-8.74, -4.37, -2.318], [0.0, 0.0, -2.318], [-4.37, 0.0, -2.318], [-4.37, -2.185, -0.772], [-8.74, -2.185, -0.772], [-4.37, -6.555, -0.772], [-8.74, -6.555, -0.772], [-10.925, -6.555, 0.772], [-6.555, -6.555, 0.772], [-6.555, -2.185, 0.772], [-2.185, -2.185, 0.772], [-2.185, -4.37, 2.318], [-6.555, -4.37, 2.318], [-10.925, -8.74, 2.318], [-6.555, -8.74, 2.318], [-4.37, 0.0, 3.863], [0.0, 0.0, 3.863], [-4.37, -4.37, 3.863], [-8.74, -4.37, 3.863], [-8.74, -6.555, 5.408], [-4.37, -6.555, 5.408], [-4.37, -2.185, 5.408], [-8.74, -2.185, 5.408], [-2.162, -2.2, 6.931], [-6.569, -2.257, 6.999], [-10.896, -6.522, 6.987], [-6.587, -6.559, 6.899], [-6.829, -8.699, 8.379], [-10.528, -4.338, 8.481], [-6.522, -0.044, 8.545], [-6.747, -4.472, 8.551], [-4.227, -4.498, 9.423], [-4.556, -8.518, 9.719], [-8.353, -4.517, 11.017], [-7.327, -7.38, 11.229], [-3.35, -6.35, 11.215], [-5.955, -0.172, 11.198], [-9.596, -1.909, 11.231], [-4.902, -2.746, 11.298], [-5.893, -5.269, 13.018], [-2.348, -3.853, 12.999], [-9.63, -6.684, 13.028], [-7.265, -2.356, 13.09], [-4.64, -8.284, 13.044], [-3.621, -0.851, 13.158], [-8.476, -4.518, 13.662], [-6.325, -0.105, 13.67], [-3.437, -6.049, 13.786], [-7.082, -7.332, 13.843], [-1.118, -1.799, 13.807], [-4.733, -3.144, 13.841], [-10.317, -5.263, 15.281], [-6.628, -3.82, 15.311], [-5.242, -6.74, 15.35], [-2.925, -2.45, 15.36], [-8.91, -8.127, 15.355], [-8.067, -0.938, 15.333], [-11.43, -7.476, 15.929], [-5.497, -1.617, 15.936], [-7.77, -5.978, 15.947], [-9.153, -3.117, 15.953], [-1.93, -0.207, 15.948], [-4.109, -4.585, 15.955], [-8.835, -8.185, 18.238], [-5.226, -6.756, 18.231], [-10.302, -5.297, 18.21], [-6.622, -3.814, 18.223], [-2.986, -2.392, 18.232], [-8.099, -0.923, 18.232], [-5.532, -1.633, 18.802], [-1.915, -0.209, 18.807], [-11.412, -7.468, 18.803], [-7.769, -5.976, 18.8], [-4.094, -4.583, 18.806], [-9.168, -3.128, 18.807], [-3.723, -0.918, 20.502], [-4.476, -8.228, 20.499], [-9.593, -6.708, 20.476], [-5.934, -5.273, 20.483], [-2.259, -3.871, 20.479], [-7.35, -2.365, 20.484], [-4.8, -3.098, 21.065], [-1.186, -1.666, 21.073], [-6.272, -0.174, 21.068], [-7.03, -7.469, 21.062], [-3.407, -6.039, 21.062], [-8.455, -4.544, 21.067]]}}], "notes_on_the_results": {"notes": ["in cell 3 the two interfaces together are rich in the semiconductor's anions, as the search could choose among a face's endings and add atoms; a real contact with fewer to draw on could have another barrier", "in all of its cells the two crystals have mixed, so the interface isn't abrupt: the barrier there is that of the mixed layer found, and not of the contact's own crystal and face, and the interface energy includes the heat of that reaction, as far as this thin cell and short search let it go", "the search could add or remove atoms at the chemical potentials given, as if from a reservoir, and the interface energy includes what that gained; had the two crystals been their only source, with pure elements left over, the same cells would give 0.60 J/m², or less if those elements reacted in turn"]}, "run_times": ["structure search with the learned potential PET-MAD, 5 runs (133 to 205 atoms): 547 to 914 s each on 16 vCPUs (AMD EPYC, Intel Xeon).", "r²SCAN relaxation in our DFT code, 3 runs (136 to 184 atoms): 222 to 364 s each on 16 vCPUs (AMD EPYC, Intel Xeon).", "r²SCAN single point in our DFT code (137 atoms): 960 s on 16 vCPUs (Intel Xeon).", "r²SCAN relaxation in our DFT code (205 atoms): 372 s on 60 vCPUs (AMD EPYC).", "r²SCAN single point in our DFT code, 2 runs (184 to 205 atoms): 207 to 227 s each on 60 vCPUs (AMD EPYC).", "r²SCAN single point in our DFT code (136 atoms): 397 s on 16 vCPUs (Intel Xeon)."]}